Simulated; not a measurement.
{"series": "The resistance of the Σ5 (790)/(11 -3 0)[001] asymmetric tilt boundary in cubic conductors", "what_changes": "the conductor, and with it any crystal structure and the boundary's lowest form, such as which element lies on its plane", "about": "These values are gathered from the members' own records, and the series may have further members that aren't given here. A pair of members is compared in the methods that have both. The methods disagree on it if two put it in opposite orders, each by more than any stated margin, and it's otherwise too close to tell if one is within that margin. Signs are counted likewise. A percentage is null where the mean size is within the margin. Agreement between methods doesn't show that they're right.", "quantities": [{"quantity": "the specific resistance at 300 K, in fΩ m²", "methods_and_checks": ["Landauer transmission from plane-wave DFT, in r²SCAN, PBEsol, LAK (the meta-GGA of Lebeda, Aschebrock and Kümmel) and PBEsol+SOC (with spin–orbit coupling), across one flat, ordered boundary that r²SCAN relaxed from potentials' proposals. The resistance leaves out the perfect crystals' ballistic one. This method missed its lab check. As a share of what measured polycrystals show for each boundary crossed, which is itself uncertain by up to twofold, the median resistance of clean coincidence boundaries was about 90% in Al, 20% in Cu and 20% in Ni. Against less certain measurements it was about 50% in Au and 80% in Mo. Aluminium's coherent twin resisted 9 times as much as in its one measurement, in each of two programs. Earlier studies by this method missed too, as real boundaries in bulk metals resisted more than the calculated ones."], "members": [{"member": "Ta (bcc)", "r²SCAN": 0.792, "PBEsol": 0.725, "LAK": 0.884, "PBEsol+SOC": 0.738}, {"member": "W (bcc)", "r²SCAN": 1.54, "PBEsol": 1.42, "LAK": 1.76, "PBEsol+SOC": 1.63}], "agreement": {"margin": 0.02, "all methods": {"on_each_member's_sign": {"agree": 2, "disagree": 0}, "on_each_pair's_order": {"agree": 1, "disagree": 0}}, "PBEsol against r²SCAN": {"on_each_member's_sign": {"agree": 2, "disagree": 0}, "on_each_pair's_order": {"agree": 1, "disagree": 0}, "mean_difference": -0.0935, "mean_absolute_difference_as_percent_of_the_mean_size": 8.0, "mean_absolute_difference_in_changes_between_members_as_percent_of_their_mean_size": 7.1}, "LAK against r²SCAN": {"on_each_member's_sign": {"agree": 2, "disagree": 0}, "on_each_pair's_order": {"agree": 1, "disagree": 0}, "mean_difference": 0.156, "mean_absolute_difference_as_percent_of_the_mean_size": 13.4, "mean_absolute_difference_in_changes_between_members_as_percent_of_their_mean_size": 17.1}, "PBEsol+SOC against r²SCAN": {"on_each_member's_sign": {"agree": 2, "disagree": 0}, "on_each_pair's_order": {"agree": 1, "disagree": 0}, "mean_difference": 0.018, "mean_absolute_difference_as_percent_of_the_mean_size": 6.2, "mean_absolute_difference_in_changes_between_members_as_percent_of_their_mean_size": 19.3}}}]}